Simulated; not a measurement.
{"material": "amorphous B₀.₈Mg₀.₂O₁.₂N₀.₁₃ on GaN", "family": "amorphous insulators on GaN and silicon carbide", "design": {"channel": "GaN", "host": "B", "guest": "Mg", "share": 0.2, "nitrogen": 0.1}, "what": "one periodic stack of amorphous B₀.₈Mg₀.₂O₁.₂N₀.₁₃ and GaN(0001), with two interfaces", "formula": "Ga120Mg12B49H18N129O81", "method": "Quenched from the melt with the learned potential PET-MAD, and partly relaxed in r²SCAN with the channel's inner planes held. The barriers use this stack's line-up, HSE06 edges for the channel, and dielectric-dependent PBE0 edges for the vibrating glass. The channel is two mirrored halves, whose backs are capped with hydrogen and face each other across a gap.", "check_against_measurements": {"summary": "Barriers for holes were compared with 18 photoemission values from three groups, mostly of simple oxides on GaN. A change of insulator within one group's values was 0.63 eV off, against 1.03 eV for predicting no change, but among the metal oxides alone it was hardly better than predicting no change. Barriers for electrons failed the same check (1.6 eV off, no better than no change), and oxynitrides, the interface's own dipole and the other properties are unchecked.", "properties": {"barrier for holes": {"bar": "missed, with an error in a change of 0.63 eV, where 0.5 was allowed and predicting no change gives 1.03", "least_change_taken_as_resolved": "0.65 eV"}}, "failed": {"barrier for electrons": "an error in a change of 1.63 eV, against a bar of 0.50 and 1.60 for predicting no change"}}, "known_limit": "Against 12 measured cases on GaN and SiC, ten of this method's conduction edges were within about 0.8 eV, as often high as low. MgO's was about 3 eV too low, and that of an oxide of Al and Ti 1.5 eV too high. So a change in the barrier for electrons between insulators was no better than predicting none.", "caveats": ["By our own rule, a cell is partly crystallised if its cations' strongest Bragg peak is over half a perfect crystal's. Glassy ones have 0.15 to 0.4 of it, and some lie between.", "The hybrid's gaps of these glasses can miss those of real films by about 2 eV either way. Silica's is 9.9 eV against a measured 8.9 (Afanas'ev and Stesmans, 2000), and MgO's barriers on GaN are 2.3 eV for holes and 0.1 for electrons, against a measured 1.2 and 2.8 (Supardan and colleagues, 2019)."], "quench_ps": 13.8, "partly_crystallised": false, "strongest_bragg_peak_of_the_cations": 0.141, "barriers_ev": {"electrons": 2.795, "holes": 2.287}, "r2scan_gap_at_one_k_point_ev": 1.507, "largest_force_left_ev_angstrom": 0.228, "structure_from_learned_potential": {"lattice_angstrom": [[9.567, 5.524, 0.0], [-9.567, 5.524, 0.0], [0.0, 0.0, 48.962]], "sites_fractional": [["Ga", 0.9969, 0.4991, 0.5669], ["Ga", 0.1607, 0.8281, 0.5757], ["Ga", 0.9959, 0.9979, 0.5695], ["Ga", 0.1621, 0.3223, 0.5752], ["Ga", 0.3314, 0.6662, 0.5746], ["Ga", 0.32, 0.1621, 0.5715], ["Ga", 0.5057, 0.4999, 0.573], ["Ga", 0.6574, 0.8268, 0.5737], ["Ga", 0.4943, 0.9978, 0.5719], ["Ga", 0.658, 0.3316, 0.574], ["Ga", 0.8269, 0.6706, 0.5742], ["Ga", 0.8246, 0.1627, 0.5735], ["N", 0.1636, 0.6652, 0.5595], ["N", 0.3257, 0.9949, 0.5609], ["N", 0.1599, 0.1643, 0.5572], ["N", 0.3314, 0.4965, 0.5632], ["N", 0.4935, 0.8319, 0.5598], ["N", 0.4917, 0.3266, 0.5595], ["N", 0.6639, 0.6682, 0.5587], ["N", 0.8251, 0.9959, 0.5609], ["N", 0.6616, 0.1665, 0.5586], ["N", 0.828, 0.4999, 0.5619], ["N", 0.9986, 0.8298, 0.5585], ["N", 0.9968, 0.3301, 0.5615], ["Ga", 0.1681, 0.669, 0.5196], ["Ga", 0.3319, 0.9989, 0.5205], ["Ga", 0.1664, 0.1666, 0.5187], ["Ga", 0.3333, 0.4995, 0.5213], ["Ga", 0.4994, 0.8333, 0.5201], ["Ga", 0.499, 0.3322, 0.52], ["Ga", 0.6668, 0.6674, 0.5197], ["Ga", 0.8314, 0.9988, 0.5203], ["Ga", 0.6658, 0.1667, 0.5198], ["Ga", 0.8307, 0.5003, 0.5201], ["Ga", 0.0006, 0.8324, 0.5198], ["Ga", 0.9999, 0.331, 0.52], ["N", 0.0, 0.5, 0.5069], ["N", 0.1667, 0.8333, 0.5069], ["N", 0.0, 0.0, 0.5069], ["N", 0.1667, 0.3333, 0.5069], ["N", 0.3333, 0.6667, 0.5069], ["N", 0.3333, 0.1667, 0.5069], ["N", 0.5, 0.5, 0.5069], ["N", 0.6667, 0.8333, 0.5069], ["N", 0.5, 0.0, 0.5069], ["N", 0.6667, 0.3333, 0.5069], ["N", 0.8333, 0.6667, 0.5069], ["N", 0.8333, 0.1667, 0.5069], ["Ga", 0.0, 0.5, 0.467], ["Ga", 0.1667, 0.8333, 0.467], ["Ga", 0.0, 0.0, 0.467], ["Ga", 0.1667, 0.3333, 0.467], ["Ga", 0.3333, 0.6667, 0.467], ["Ga", 0.3333, 0.1667, 0.467], ["Ga", 0.5, 0.5, 0.467], ["Ga", 0.6667, 0.8333, 0.467], ["Ga", 0.5, 0.0, 0.467], ["Ga", 0.6667, 0.3333, 0.467], ["Ga", 0.8333, 0.6667, 0.467], ["Ga", 0.8333, 0.1667, 0.467], ["N", 0.1667, 0.6667, 0.4539], ["N", 0.3333, 1.0, 0.4539], ["N", 0.1667, 0.1667, 0.4539], ["N", 0.3333, 0.5, 0.4539], ["N", 0.5, 0.8333, 0.4539], ["N", 0.5, 0.3333, 0.4539], ["N", 0.6667, 0.6667, 0.4539], ["N", 0.8333, 1.0, 0.4539], ["N", 0.6667, 0.1667, 0.4539], ["N", 0.8333, 0.5, 0.4539], ["N", 0.0, 0.8333, 0.4539], ["N", 1.0, 0.3333, 0.4539], ["Ga", 0.1667, 0.6667, 0.4139], ["Ga", 0.3333, 1.0, 0.4139], ["Ga", 0.1667, 0.1667, 0.4139], ["Ga", 0.3333, 0.5, 0.4139], ["Ga", 0.5, 0.8333, 0.4139], ["Ga", 0.5, 0.3333, 0.4139], ["Ga", 0.6667, 0.6667, 0.4139], ["Ga", 0.8333, 1.0, 0.4139], ["Ga", 0.6667, 0.1667, 0.4139], ["Ga", 0.8333, 0.5, 0.4139], ["Ga", 0.0, 0.8333, 0.4139], ["Ga", 1.0, 0.3333, 0.4139], ["N", 0.0, 0.5, 0.4008], ["N", 0.1667, 0.8333, 0.4008], ["N", 0.0, 0.0, 0.4008], ["N", 0.1667, 0.3333, 0.4008], ["N", 0.3333, 0.6667, 0.4008], ["N", 0.3333, 0.1667, 0.4008], ["N", 0.5, 0.5, 0.4008], ["N", 0.6667, 0.8333, 0.4008], ["N", 0.5, 0.0, 0.4008], ["N", 0.6667, 0.3333, 0.4008], ["N", 0.8333, 0.6667, 0.4008], ["N", 0.8333, 0.1667, 0.4008], ["Ga", 0.0, 0.5, 0.3609], ["Ga", 0.1667, 0.8333, 0.3609], ["Ga", 0.0, 0.0, 0.3609], ["Ga", 0.1667, 0.3333, 0.3609], ["Ga", 0.3333, 0.6667, 0.3609], ["Ga", 0.3333, 0.1667, 0.3609], ["Ga", 0.5, 0.5, 0.3609], ["Ga", 0.6667, 0.8333, 0.3609], ["Ga", 0.5, 0.0, 0.3609], ["Ga", 0.6667, 0.3333, 0.3609], ["Ga", 0.8333, 0.6667, 0.3609], ["Ga", 0.8333, 0.1667, 0.3609], ["N", 0.1667, 0.6667, 0.3478], ["N", 0.3333, 1.0, 0.3478], ["N", 0.1667, 0.1667, 0.3478], ["N", 0.3333, 0.5, 0.3478], ["N", 0.5, 0.8333, 0.3478], ["N", 0.5, 0.3333, 0.3478], ["N", 0.6667, 0.6667, 0.3478], ["N", 0.8333, 1.0, 0.3478], ["N", 0.6667, 0.1667, 0.3478], ["N", 0.8333, 0.5, 0.3478], ["N", 0.0, 0.8333, 0.3478], ["N", 1.0, 0.3333, 0.3478], ["H", 0.3333, 1.0, 0.327], ["H", 0.1667, 0.1667, 0.327], ["H", 0.3333, 0.5, 0.327], ["H", 0.5, 0.8333, 0.327], ["H", 0.6667, 0.6667, 0.327], ["H", 0.6667, 0.1667, 0.327], ["H", 0.8333, 0.5, 0.327], ["H", 0.0, 0.8333, 0.327], ["H", 1.0, 0.3333, 0.327], ["Ga", 0.9942, 0.5005, 0.996], ["Ga", 0.1647, 0.8303, 0.0068], ["Ga", 0.9994, 0.9996, 0.9986], ["Ga", 0.1726, 0.3462, 0.9958], ["Ga", 0.3368, 0.6663, 0.0022], ["Ga", 0.3411, 0.1712, 0.9973], ["Ga", 0.4953, 0.492, 0.0006], ["Ga", 0.6646, 0.8294, 0.0018], ["Ga", 0.4987, 0.0024, 0.0013], ["Ga", 0.6682, 0.3332, 0.001], ["Ga", 0.829, 0.6662, 0.9998], ["Ga", 0.8316, 0.1618, 0.9997], ["N", 0.1644, 0.6627, 0.0128], ["N", 0.3306, 0.9996, 0.0132], ["N", 0.1697, 0.1718, 0.0095], ["N", 0.333, 0.4986, 0.0143], ["N", 0.5014, 0.8373, 0.0135], ["N", 0.5026, 0.3302, 0.0148], ["N", 0.6604, 0.6611, 0.0138], ["N", 0.8326, 0.9978, 0.0144], ["N", 0.6677, 0.165, 0.0133], ["N", 0.8356, 0.5048, 0.0129], ["N", 0.9996, 0.834, 0.0134], ["N", 0.9981, 0.3349, 0.0105], ["Ga", 0.1656, 0.6638, 0.0533], ["Ga", 0.3345, 0.0022, 0.0536], ["Ga", 0.1676, 0.1684, 0.051], ["Ga", 0.3331, 0.4984, 0.0532], ["Ga", 0.5009, 0.8341, 0.0533], ["Ga", 0.5006, 0.333, 0.0534], ["Ga", 0.6652, 0.6651, 0.0532], ["Ga", 0.8335, 0.0002, 0.0533], ["Ga", 0.6679, 0.167, 0.0531], ["Ga", 0.8344, 0.501, 0.0525], ["Ga", 0.9981, 0.8338, 0.0536], ["Ga", 0.0004, 0.3339, 0.0514], ["N", 0.0, 0.5, 0.0661], ["N", 0.1667, 0.8333, 0.0661], ["N", 0.0, 0.0, 0.0661], ["N", 0.1667, 0.3333, 0.0661], ["N", 0.3333, 0.6667, 0.0661], ["N", 0.3333, 0.1667, 0.0661], ["N", 0.5, 0.5, 0.0661], ["N", 0.6667, 0.8333, 0.0661], ["N", 0.5, 0.0, 0.0661], ["N", 0.6667, 0.3333, 0.0661], ["N", 0.8333, 0.6667, 0.0661], ["N", 0.8333, 0.1667, 0.0661], ["Ga", 0.0, 0.5, 0.1061], ["Ga", 0.1667, 0.8333, 0.1061], ["Ga", 0.0, 0.0, 0.1061], ["Ga", 0.1667, 0.3333, 0.1061], ["Ga", 0.3333, 0.6667, 0.1061], ["Ga", 0.3333, 0.1667, 0.1061], ["Ga", 0.5, 0.5, 0.1061], ["Ga", 0.6667, 0.8333, 0.1061], ["Ga", 0.5, 0.0, 0.1061], ["Ga", 0.6667, 0.3333, 0.1061], ["Ga", 0.8333, 0.6667, 0.1061], ["Ga", 0.8333, 0.1667, 0.1061], ["N", 0.1667, 0.6667, 0.1192], ["N", 0.3333, 1.0, 0.1192], ["N", 0.1667, 0.1667, 0.1192], ["N", 0.3333, 0.5, 0.1192], ["N", 0.5, 0.8333, 0.1192], ["N", 0.5, 0.3333, 0.1192], ["N", 0.6667, 0.6667, 0.1192], ["N", 0.8333, 1.0, 0.1192], ["N", 0.6667, 0.1667, 0.1192], ["N", 0.8333, 0.5, 0.1192], ["N", 0.0, 0.8333, 0.1192], ["N", 1.0, 0.3333, 0.1192], ["Ga", 0.1667, 0.6667, 0.1591], ["Ga", 0.3333, 1.0, 0.1591], ["Ga", 0.1667, 0.1667, 0.1591], ["Ga", 0.3333, 0.5, 0.1591], ["Ga", 0.5, 0.8333, 0.1591], ["Ga", 0.5, 0.3333, 0.1591], ["Ga", 0.6667, 0.6667, 0.1591], ["Ga", 0.8333, 1.0, 0.1591], ["Ga", 0.6667, 0.1667, 0.1591], ["Ga", 0.8333, 0.5, 0.1591], ["Ga", 0.0, 0.8333, 0.1591], ["Ga", 1.0, 0.3333, 0.1591], ["N", 0.0, 0.5, 0.1722], ["N", 0.1667, 0.8333, 0.1722], ["N", 0.0, 0.0, 0.1722], ["N", 0.1667, 0.3333, 0.1722], ["N", 0.3333, 0.6667, 0.1722], ["N", 0.3333, 0.1667, 0.1722], ["N", 0.5, 0.5, 0.1722], ["N", 0.6667, 0.8333, 0.1722], ["N", 0.5, 0.0, 0.1722], ["N", 0.6667, 0.3333, 0.1722], ["N", 0.8333, 0.6667, 0.1722], ["N", 0.8333, 0.1667, 0.1722], ["Ga", 0.0, 0.5, 0.2122], ["Ga", 0.1667, 0.8333, 0.2122], ["Ga", 0.0, 0.0, 0.2122], ["Ga", 0.1667, 0.3333, 0.2122], ["Ga", 0.3333, 0.6667, 0.2122], ["Ga", 0.3333, 0.1667, 0.2122], ["Ga", 0.5, 0.5, 0.2122], ["Ga", 0.6667, 0.8333, 0.2122], ["Ga", 0.5, 0.0, 0.2122], ["Ga", 0.6667, 0.3333, 0.2122], ["Ga", 0.8333, 0.6667, 0.2122], ["Ga", 0.8333, 0.1667, 0.2122], ["N", 0.1667, 0.6667, 0.2253], ["N", 0.3333, 1.0, 0.2253], ["N", 0.1667, 0.1667, 0.2253], ["N", 0.3333, 0.5, 0.2253], ["N", 0.5, 0.8333, 0.2253], ["N", 0.5, 0.3333, 0.2253], ["N", 0.6667, 0.6667, 0.2253], ["N", 0.8333, 1.0, 0.2253], ["N", 0.6667, 0.1667, 0.2253], ["N", 0.8333, 0.5, 0.2253], ["N", 0.0, 0.8333, 0.2253], ["N", 1.0, 0.3333, 0.2253], ["H", 0.3333, 1.0, 0.2461], ["H", 0.1667, 0.1667, 0.2461], ["H", 0.3333, 0.5, 0.2461], ["H", 0.5, 0.8333, 0.2461], ["H", 0.6667, 0.6667, 0.2461], ["H", 0.6667, 0.1667, 0.2461], ["H", 0.8333, 0.5, 0.2461], ["H", 0.0, 0.8333, 0.2461], ["H", 1.0, 0.3333, 0.2461], ["B", 0.6336, 0.5123, 0.6291], ["B", 0.5919, 0.9417, 0.8789], ["O", 0.8974, 0.0418, 0.6563], ["B", 0.6206, 0.7345, 0.8763], ["O", 0.1636, 0.4608, 0.884], ["Mg", 0.4433, 0.1593, 0.627], ["Mg", 0.6904, 0.0246, 0.7733], ["O", 0.7689, 0.2343, 0.7563], ["B", 0.4832, 0.0486, 0.7784], ["B", 0.3498, 0.8877, 0.6731], ["B", 0.5804, 0.9834, 0.6936], ["O", 0.4595, 0.0882, 0.9204], ["O", 0.4013, 0.1898, 0.7113], ["O", 0.0177, 0.55, 0.9597], ["O", 0.2687, 0.5908, 0.9233], ["O", 0.7145, 0.0163, 0.6843], ["N", 0.2689, 0.8021, 0.6506], ["O", 0.6394, 0.4908, 0.6855], ["B", 0.998, 0.8503, 0.7975], ["B", 0.1131, 0.7355, 0.7189], ["B", 0.8169, 0.9173, 0.813], ["Mg", 0.7516, 0.632, 0.7599], ["B", 0.9967, 0.8574, 0.6117], ["B", 0.2736, 0.5561, 0.9503], ["O", 0.332, 0.9262, 0.8354], ["N", 0.1034, 0.884, 0.8186], ["B", 0.3222, 0.7269, 0.6341], ["B", 0.5571, 0.7651, 0.6338], ["O", 0.8492, 0.0631, 0.8213], ["B", 0.4779, 0.3296, 0.9528], ["B", 0.0911, 0.9762, 0.8401], ["B", 0.0221, 0.0489, 0.6627], ["O", 0.2424, 0.7961, 0.7948], ["B", 0.0509, 0.8708, 0.6854], ["B", 0.7688, 0.0877, 0.8405], ["N", 0.1921, 0.4088, 0.9586], ["O", 0.655, 0.6362, 0.7948], ["O", 0.7433, 0.5082, 0.6419], ["B", 0.6456, 0.1928, 0.8185], ["O", 0.6136, 0.994, 0.9089], ["O", 0.6005, 0.2864, 0.8204], ["B", 0.3704, 0.205, 0.7667], ["B", 0.2412, 0.3985, 0.89], ["O", 0.4912, 0.9532, 0.7619], ["Mg", 0.0656, 0.6533, 0.7803], ["B", 0.5042, 0.2741, 0.8399], ["B", 0.0863, 0.4824, 0.711], ["Mg", 0.4345, 0.38, 0.722], ["O", 0.9505, 0.7433, 0.7795], ["O", 0.3277, 0.9847, 0.6863], ["O", 0.4713, 0.2053, 0.6639], ["O", 0.4242, 0.4787, 0.6884], ["O", 0.5829, 0.0698, 0.7126], ["O", 0.0574, 0.815, 0.7097], ["B", 0.9184, 0.4729, 0.7003], ["O", 0.6916, 0.8686, 0.7954], ["O", 0.7467, 0.1986, 0.8348], ["O", 0.8237, 0.1161, 0.9617], ["B", 0.855, 0.8473, 0.8608], ["O", 0.7862, 0.8198, 0.8351], ["O", 0.9406, 0.9436, 0.7972], ["O", 0.5118, 0.0259, 0.6111], ["O", 0.8272, 0.4531, 0.681], ["O", 0.7696, 0.4622, 0.7558], ["O", 0.3375, 0.2931, 0.7592], ["B", 0.5147, 0.0354, 0.9028], ["B", 0.9613, 0.5242, 0.9342], ["N", 0.0386, 0.5855, 0.7134], ["B", 0.5284, 0.4946, 0.6727], ["Mg", 0.3468, 0.7503, 0.7604], ["O", 0.5337, 0.5182, 0.6449], ["O", 0.5567, 0.5607, 0.7415], ["O", 0.358, 0.6677, 0.9659], ["O", 0.8198, 0.7118, 0.9643], ["B", 0.2274, 0.8682, 0.8156], ["O", 0.8115, 0.0289, 0.7412], ["O", 0.2332, 0.3334, 0.9136], ["O", 0.4516, 0.4223, 0.9659], ["O", 0.5077, 0.4006, 0.8429], ["O", 0.7652, 0.1381, 0.6095], ["N", 0.488, 0.9966, 0.8747], ["B", 0.8175, 0.9167, 0.7384], ["N", 0.9381, 0.968, 0.9616], ["Mg", 0.0567, 0.1556, 0.8112], ["O", 0.8617, 0.7582, 0.6079], ["O", 0.8259, 0.4815, 0.9274], ["O", 0.8323, 0.565, 0.8413], ["O", 0.0298, 0.9975, 0.6072], ["B", 0.6471, 0.1448, 0.6112], ["O", 0.9408, 0.3594, 0.7073], ["N", 0.4019, 0.1066, 0.7709], ["O", 0.1711, 0.5496, 0.7683], ["O", 0.0194, 0.9758, 0.6861], ["B", 0.4112, 0.0222, 0.8544], ["N", 0.1126, 0.8273, 0.6135], ["O", 0.2906, 0.1618, 0.6091], ["O", 0.6807, 0.8235, 0.9629], ["O", 0.8111, 0.8023, 0.737], ["B", 0.7099, 0.4027, 0.9426], ["O", 0.6177, 0.4983, 0.6019], ["Mg", 0.6382, 0.9625, 0.947], ["O", 0.1034, 0.3216, 0.7915], ["O", 0.4441, 0.6956, 0.7283], ["O", 0.67, 0.842, 0.6507], ["B", 0.1555, 0.5334, 0.9065], ["O", 0.275, 0.684, 0.6089], ["O", 0.0395, 0.5411, 0.9108], ["B", 0.7682, 0.3487, 0.757], ["B", 0.1473, 0.8143, 0.6407], ["B", 0.8138, 0.8307, 0.9614], ["B", 0.4056, 0.1402, 0.6863], ["Mg", 0.683, 0.5975, 0.8321], ["B", 0.7366, 0.4867, 0.6691], ["B", 0.1568, 0.1493, 0.6192], ["O", 0.5414, 0.7933, 0.8783], ["Mg", 0.3811, 0.6291, 0.6909], ["B", 0.8991, 0.5325, 0.8251], ["O", 0.4232, 0.7009, 0.6463], ["O", 0.1308, 0.2543, 0.6097], ["B", 0.5005, 0.6424, 0.7455], ["Mg", 0.3846, 0.0104, 0.7299], ["O", 0.9945, 0.9086, 0.862], ["O", 0.2002, 0.4874, 0.7045], ["O", 0.5681, 0.753, 0.6069], ["O", 0.5642, 0.5998, 0.8646], ["O", 0.7202, 0.3388, 0.9657], ["B", 0.456, 0.0943, 0.9488], ["O", 0.4244, 0.1567, 0.8538], ["O", 0.5838, 0.3812, 0.9332], ["B", 0.9306, 0.0896, 0.9535], ["O", 0.498, 0.0102, 0.9627], ["O", 0.0591, 0.8172, 0.6606], ["O", 0.1514, 0.1125, 0.8373], ["O", 0.23, 0.7967, 0.7346], ["Mg", 0.7908, 0.1676, 0.7169], ["O", 0.6397, 0.2672, 0.6103], ["O", 0.7627, 0.796, 0.8822], ["O", 0.9618, 0.5035, 0.807], ["O", 0.5881, 0.0884, 0.7992], ["B", 0.1515, 0.3095, 0.9369], ["B", 0.4579, 0.4621, 0.8614], ["B", 0.7608, 0.9639, 0.6628], ["N", 0.4108, 0.1829, 0.9612], ["B", 0.6115, 0.7263, 0.789], ["O", 0.1406, 0.1198, 0.6482], ["O", 0.329, 0.3964, 0.8702], ["O", 0.7193, 0.0096, 0.8626], ["B", 0.1387, 0.4363, 0.7806], ["O", 0.0335, 0.1827, 0.937], ["O", 0.496, 0.6924, 0.7731], ["O", 0.4607, 0.872, 0.6828]]}, "structure_after_r2scan": {"lattice_angstrom": [[9.567, 5.524, 0.0], [-9.567, 5.524, 0.0], [0.0, 0.0, 48.962]], "sites_fractional": [["Ga", 0.0009, 0.5007, 0.5675], ["Ga", 0.1636, 0.8293, 0.5744], ["Ga", 0.9997, 0.9984, 0.5701], ["Ga", 0.1665, 0.3239, 0.5754], ["Ga", 0.3339, 0.6648, 0.5747], ["Ga", 0.3248, 0.164, 0.571], ["Ga", 0.5112, 0.5013, 0.5727], ["Ga", 0.6605, 0.829, 0.5744], ["Ga", 0.497, 0.9994, 0.5719], ["Ga", 0.6634, 0.3336, 0.5736], ["Ga", 0.8276, 0.6703, 0.5749], ["Ga", 0.8285, 0.1636, 0.5736], ["N", 0.1683, 0.6661, 0.5596], ["N", 0.3295, 0.9968, 0.5603], ["N", 0.1628, 0.1649, 0.5573], ["N", 0.3358, 0.4967, 0.5629], ["N", 0.4958, 0.8323, 0.5603], ["N", 0.4968, 0.3286, 0.5593], ["N", 0.667, 0.6716, 0.5587], ["N", 0.8288, 0.997, 0.5612], ["N", 0.6653, 0.167, 0.5585], ["N", 0.8327, 0.5018, 0.5615], ["N", 0.0003, 0.8303, 0.5584], ["N", 0.0004, 0.3314, 0.5616], ["Ga", 0.1685, 0.6689, 0.5196], ["Ga", 0.3325, 0.9992, 0.5203], ["Ga", 0.1664, 0.1666, 0.5188], ["Ga", 0.3339, 0.4994, 0.5214], ["Ga", 0.4998, 0.8333, 0.5204], ["Ga", 0.4996, 0.3326, 0.5199], ["Ga", 0.6674, 0.6681, 0.5198], ["Ga", 0.8319, 0.9987, 0.5205], ["Ga", 0.6662, 0.1666, 0.5197], ["Ga", 0.8316, 0.5008, 0.5202], ["Ga", 0.0003, 0.8326, 0.5198], ["Ga", 0.0003, 0.3313, 0.5202], ["N", 0.0, 0.5, 0.5069], ["N", 0.1667, 0.8333, 0.5069], ["N", 0.0, 0.0, 0.5069], ["N", 0.1667, 0.3333, 0.5069], ["N", 0.3333, 0.6667, 0.5069], ["N", 0.3333, 0.1667, 0.5069], ["N", 0.5, 0.5, 0.5069], ["N", 0.6667, 0.8333, 0.5069], ["N", 0.5, 0.0, 0.5069], ["N", 0.6667, 0.3333, 0.5069], ["N", 0.8333, 0.6667, 0.5069], ["N", 0.8333, 0.1667, 0.5069], ["Ga", 0.0, 0.5, 0.467], ["Ga", 0.1667, 0.8333, 0.467], ["Ga", 0.0, 0.0, 0.467], ["Ga", 0.1667, 0.3333, 0.467], ["Ga", 0.3333, 0.6667, 0.467], ["Ga", 0.3333, 0.1667, 0.467], ["Ga", 0.5, 0.5, 0.467], ["Ga", 0.6667, 0.8333, 0.467], ["Ga", 0.5, 0.0, 0.467], ["Ga", 0.6667, 0.3333, 0.467], ["Ga", 0.8333, 0.6667, 0.467], ["Ga", 0.8333, 0.1667, 0.467], ["N", 0.1667, 0.6667, 0.4539], ["N", 0.3333, 1.0, 0.4539], ["N", 0.1667, 0.1667, 0.4539], ["N", 0.3333, 0.5, 0.4539], ["N", 0.5, 0.8333, 0.4539], ["N", 0.5, 0.3333, 0.4539], ["N", 0.6667, 0.6667, 0.4539], ["N", 0.8333, 1.0, 0.4539], ["N", 0.6667, 0.1667, 0.4539], ["N", 0.8333, 0.5, 0.4539], ["N", 0.0, 0.8333, 0.4539], ["N", 1.0, 0.3333, 0.4539], ["Ga", 0.1667, 0.6667, 0.4139], ["Ga", 0.3333, 1.0, 0.4139], ["Ga", 0.1667, 0.1667, 0.4139], ["Ga", 0.3333, 0.5, 0.4139], ["Ga", 0.5, 0.8333, 0.4139], ["Ga", 0.5, 0.3333, 0.4139], ["Ga", 0.6667, 0.6667, 0.4139], ["Ga", 0.8333, 1.0, 0.4139], ["Ga", 0.6667, 0.1667, 0.4139], ["Ga", 0.8333, 0.5, 0.4139], ["Ga", 0.0, 0.8333, 0.4139], ["Ga", 1.0, 0.3333, 0.4139], ["N", 0.0, 0.5, 0.4008], ["N", 0.1667, 0.8333, 0.4008], ["N", 0.0, 0.0, 0.4008], ["N", 0.1667, 0.3333, 0.4008], ["N", 0.3333, 0.6667, 0.4008], ["N", 0.3333, 0.1667, 0.4008], ["N", 0.5, 0.5, 0.4008], ["N", 0.6667, 0.8333, 0.4008], ["N", 0.5, 0.0, 0.4008], ["N", 0.6667, 0.3333, 0.4008], ["N", 0.8333, 0.6667, 0.4008], ["N", 0.8333, 0.1667, 0.4008], ["Ga", 0.0, 0.5, 0.3609], ["Ga", 0.1667, 0.8333, 0.3609], ["Ga", 0.0, 0.0, 0.3609], ["Ga", 0.1667, 0.3333, 0.3609], ["Ga", 0.3333, 0.6667, 0.3609], ["Ga", 0.3333, 0.1667, 0.3609], ["Ga", 0.5, 0.5, 0.3609], ["Ga", 0.6667, 0.8333, 0.3609], ["Ga", 0.5, 0.0, 0.3609], ["Ga", 0.6667, 0.3333, 0.3609], ["Ga", 0.8333, 0.6667, 0.3609], ["Ga", 0.8333, 0.1667, 0.3609], ["N", 0.1667, 0.6667, 0.3478], ["N", 0.3333, 1.0, 0.3478], ["N", 0.1667, 0.1667, 0.3478], ["N", 0.3333, 0.5, 0.3478], ["N", 0.5, 0.8333, 0.3478], ["N", 0.5, 0.3333, 0.3478], ["N", 0.6667, 0.6667, 0.3478], ["N", 0.8333, 1.0, 0.3478], ["N", 0.6667, 0.1667, 0.3478], ["N", 0.8333, 0.5, 0.3478], ["N", 0.0, 0.8333, 0.3478], ["N", 1.0, 0.3333, 0.3478], ["H", 0.3333, 1.0, 0.327], ["H", 0.1667, 0.1667, 0.327], ["H", 0.3333, 0.5, 0.327], ["H", 0.5, 0.8333, 0.327], ["H", 0.6667, 0.6667, 0.327], ["H", 0.6667, 0.1667, 0.327], ["H", 0.8333, 0.5, 0.327], ["H", 0.0, 0.8333, 0.327], ["H", 1.0, 0.3333, 0.327], ["Ga", 0.9966, 0.5024, 0.9961], ["Ga", 0.1661, 0.8314, 0.0065], ["Ga", 0.0017, 0.0002, 0.999], ["Ga", 0.1752, 0.3499, 0.9957], ["Ga", 0.3389, 0.6685, 0.0025], ["Ga", 0.3437, 0.1734, 0.9975], ["Ga", 0.4962, 0.4937, 0.0009], ["Ga", 0.6658, 0.8307, 0.0016], ["Ga", 0.5008, 0.0037, 0.0015], ["Ga", 0.6711, 0.3348, 0.001], ["Ga", 0.8303, 0.6673, 1.0], ["Ga", 0.8347, 0.1636, 0.9997], ["N", 0.1662, 0.6642, 0.0129], ["N", 0.3325, 0.0009, 0.0131], ["N", 0.1718, 0.1738, 0.0094], ["N", 0.3348, 0.5007, 0.0146], ["N", 0.5038, 0.8394, 0.0137], ["N", 0.5056, 0.3324, 0.0148], ["N", 0.6618, 0.6628, 0.0138], ["N", 0.8344, 0.999, 0.0144], ["N", 0.6705, 0.1668, 0.0133], ["N", 0.8377, 0.5063, 0.0129], ["N", 0.001, 0.8348, 0.0135], ["N", 0.0002, 0.3367, 0.0107], ["Ga", 0.1656, 0.6639, 0.0533], ["Ga", 0.3346, 0.0023, 0.0535], ["Ga", 0.1679, 0.169, 0.051], ["Ga", 0.3331, 0.4985, 0.0533], ["Ga", 0.5013, 0.8344, 0.0534], ["Ga", 0.501, 0.3334, 0.0534], ["Ga", 0.6652, 0.6654, 0.0532], ["Ga", 0.8335, 0.0004, 0.0533], ["Ga", 0.6683, 0.1673, 0.053], ["Ga", 0.8345, 0.5012, 0.0525], ["Ga", 0.9982, 0.8338, 0.0536], ["Ga", 0.0006, 0.3342, 0.0514], ["N", 0.0, 0.5, 0.0661], ["N", 0.1667, 0.8333, 0.0661], ["N", 0.0, 0.0, 0.0661], ["N", 0.1667, 0.3333, 0.0661], ["N", 0.3333, 0.6667, 0.0661], ["N", 0.3333, 0.1667, 0.0661], ["N", 0.5, 0.5, 0.0661], ["N", 0.6667, 0.8333, 0.0661], ["N", 0.5, 0.0, 0.0661], ["N", 0.6667, 0.3333, 0.0661], ["N", 0.8333, 0.6667, 0.0661], ["N", 0.8333, 0.1667, 0.0661], ["Ga", 0.0, 0.5, 0.1061], ["Ga", 0.1667, 0.8333, 0.1061], ["Ga", 0.0, 0.0, 0.1061], ["Ga", 0.1667, 0.3333, 0.1061], ["Ga", 0.3333, 0.6667, 0.1061], ["Ga", 0.3333, 0.1667, 0.1061], ["Ga", 0.5, 0.5, 0.1061], ["Ga", 0.6667, 0.8333, 0.1061], ["Ga", 0.5, 0.0, 0.1061], ["Ga", 0.6667, 0.3333, 0.1061], ["Ga", 0.8333, 0.6667, 0.1061], ["Ga", 0.8333, 0.1667, 0.1061], ["N", 0.1667, 0.6667, 0.1192], ["N", 0.3333, 1.0, 0.1192], ["N", 0.1667, 0.1667, 0.1192], ["N", 0.3333, 0.5, 0.1192], ["N", 0.5, 0.8333, 0.1192], ["N", 0.5, 0.3333, 0.1192], ["N", 0.6667, 0.6667, 0.1192], ["N", 0.8333, 1.0, 0.1192], ["N", 0.6667, 0.1667, 0.1192], ["N", 0.8333, 0.5, 0.1192], ["N", 0.0, 0.8333, 0.1192], ["N", 1.0, 0.3333, 0.1192], ["Ga", 0.1667, 0.6667, 0.1591], ["Ga", 0.3333, 1.0, 0.1591], ["Ga", 0.1667, 0.1667, 0.1591], ["Ga", 0.3333, 0.5, 0.1591], ["Ga", 0.5, 0.8333, 0.1591], ["Ga", 0.5, 0.3333, 0.1591], ["Ga", 0.6667, 0.6667, 0.1591], ["Ga", 0.8333, 1.0, 0.1591], ["Ga", 0.6667, 0.1667, 0.1591], ["Ga", 0.8333, 0.5, 0.1591], ["Ga", 0.0, 0.8333, 0.1591], ["Ga", 1.0, 0.3333, 0.1591], ["N", 0.0, 0.5, 0.1722], ["N", 0.1667, 0.8333, 0.1722], ["N", 0.0, 0.0, 0.1722], ["N", 0.1667, 0.3333, 0.1722], ["N", 0.3333, 0.6667, 0.1722], ["N", 0.3333, 0.1667, 0.1722], ["N", 0.5, 0.5, 0.1722], ["N", 0.6667, 0.8333, 0.1722], ["N", 0.5, 0.0, 0.1722], ["N", 0.6667, 0.3333, 0.1722], ["N", 0.8333, 0.6667, 0.1722], ["N", 0.8333, 0.1667, 0.1722], ["Ga", 0.0, 0.5, 0.2122], ["Ga", 0.1667, 0.8333, 0.2122], ["Ga", 0.0, 0.0, 0.2122], ["Ga", 0.1667, 0.3333, 0.2122], ["Ga", 0.3333, 0.6667, 0.2122], ["Ga", 0.3333, 0.1667, 0.2122], ["Ga", 0.5, 0.5, 0.2122], ["Ga", 0.6667, 0.8333, 0.2122], ["Ga", 0.5, 0.0, 0.2122], ["Ga", 0.6667, 0.3333, 0.2122], ["Ga", 0.8333, 0.6667, 0.2122], ["Ga", 0.8333, 0.1667, 0.2122], ["N", 0.1667, 0.6667, 0.2253], ["N", 0.3333, 1.0, 0.2253], ["N", 0.1667, 0.1667, 0.2253], ["N", 0.3333, 0.5, 0.2253], ["N", 0.5, 0.8333, 0.2253], ["N", 0.5, 0.3333, 0.2253], ["N", 0.6667, 0.6667, 0.2253], ["N", 0.8333, 1.0, 0.2253], ["N", 0.6667, 0.1667, 0.2253], ["N", 0.8333, 0.5, 0.2253], ["N", 0.0, 0.8333, 0.2253], ["N", 1.0, 0.3333, 0.2253], ["H", 0.3333, 1.0, 0.2461], ["H", 0.1667, 0.1667, 0.2461], ["H", 0.3333, 0.5, 0.2461], ["H", 0.5, 0.8333, 0.2461], ["H", 0.6667, 0.6667, 0.2461], ["H", 0.6667, 0.1667, 0.2461], ["H", 0.8333, 0.5, 0.2461], ["H", 0.0, 0.8333, 0.2461], ["H", 1.0, 0.3333, 0.2461], ["B", 0.6523, 0.5138, 0.6278], ["B", 0.6078, 0.9652, 0.8779], ["O", 0.9171, 0.0338, 0.6549], ["B", 0.6337, 0.7587, 0.875], ["O", 0.1826, 0.4786, 0.8837], ["Mg", 0.4529, 0.1677, 0.6274], ["Mg", 0.6625, 0.0162, 0.7726], ["O", 0.7616, 0.2277, 0.7572], ["B", 0.4182, 0.9861, 0.7816], ["B", 0.374, 0.9096, 0.6667], ["B", 0.6082, 0.005, 0.6888], ["O", 0.4945, 0.1176, 0.9217], ["O", 0.4245, 0.1845, 0.7102], ["O", 0.0206, 0.5552, 0.96], ["O", 0.2731, 0.6018, 0.924], ["O", 0.7456, 0.0352, 0.6826], ["N", 0.2793, 0.7986, 0.6488], ["O", 0.6662, 0.4939, 0.6839], ["B", 0.0145, 0.8787, 0.797], ["B", 0.1424, 0.7347, 0.7119], ["B", 0.8203, 0.932, 0.8106], ["Mg", 0.788, 0.6417, 0.7596], ["B", 0.0091, 0.8607, 0.6116], ["B", 0.2783, 0.5645, 0.9508], ["O", 0.3282, 0.9729, 0.8422], ["N", 0.1157, 0.926, 0.8192], ["B", 0.3296, 0.7166, 0.6343], ["B", 0.571, 0.7697, 0.6356], ["O", 0.8464, 0.0768, 0.8173], ["B", 0.4792, 0.3341, 0.9534], ["B", 0.0978, 0.0245, 0.8387], ["B", 0.0448, 0.0528, 0.6624], ["O", 0.2921, 0.8788, 0.798], ["B", 0.0723, 0.8755, 0.684], ["B", 0.7657, 0.1022, 0.8367], ["N", 0.1944, 0.4172, 0.9587], ["O", 0.679, 0.6494, 0.7924], ["O", 0.7667, 0.5159, 0.6398], ["B", 0.6116, 0.174, 0.8157], ["O", 0.64, 0.0141, 0.9083], ["O", 0.5643, 0.2674, 0.8172], ["B", 0.3655, 0.1899, 0.7645], ["B", 0.2576, 0.4146, 0.8905], ["O", 0.4635, 0.9187, 0.7618], ["Mg", 0.1231, 0.7069, 0.7852], ["B", 0.509, 0.2928, 0.8401], ["B", 0.1041, 0.4777, 0.7111], ["Mg", 0.4555, 0.3693, 0.7222], ["O", 0.9844, 0.7687, 0.7806], ["O", 0.3405, 0.0023, 0.6778], ["O", 0.5022, 0.233, 0.6633], ["O", 0.4325, 0.4427, 0.6869], ["O", 0.5976, 0.0601, 0.7123], ["O", 0.0785, 0.8122, 0.7073], ["B", 0.9407, 0.4691, 0.6969], ["O", 0.6922, 0.8719, 0.7936], ["O", 0.7306, 0.202, 0.8295], ["O", 0.834, 0.1213, 0.9616], ["B", 0.8658, 0.8839, 0.8595], ["O", 0.7988, 0.841, 0.8336], ["O", 0.9446, 0.9593, 0.7943], ["O", 0.5158, 0.0316, 0.6107], ["O", 0.8481, 0.4472, 0.6779], ["O", 0.8148, 0.4765, 0.7607], ["O", 0.3505, 0.2919, 0.7573], ["B", 0.5454, 0.0625, 0.9037], ["B", 0.9638, 0.5258, 0.9345], ["N", 0.0632, 0.5841, 0.7084], ["B", 0.5432, 0.4721, 0.6714], ["Mg", 0.3813, 0.7347, 0.7445], ["O", 0.5454, 0.5025, 0.6439], ["O", 0.5979, 0.5559, 0.7379], ["O", 0.3649, 0.6746, 0.9664], ["O", 0.8182, 0.7106, 0.9645], ["B", 0.2458, 0.9284, 0.8199], ["O", 0.8161, 0.0315, 0.7436], ["O", 0.2374, 0.3427, 0.9137], ["O", 0.4447, 0.4207, 0.9666], ["O", 0.5246, 0.4256, 0.8413], ["O", 0.7692, 0.1386, 0.6095], ["N", 0.5084, 0.0249, 0.8761], ["B", 0.8328, 0.9257, 0.7409], ["N", 0.9413, 0.9666, 0.9619], ["Mg", 0.0508, 0.1778, 0.8042], ["O", 0.8728, 0.7662, 0.6079], ["O", 0.829, 0.4873, 0.9276], ["O", 0.8386, 0.5691, 0.8389], ["O", 0.0461, 0.0027, 0.6072], ["B", 0.6527, 0.1481, 0.611], ["O", 0.9586, 0.3561, 0.7072], ["N", 0.3846, 0.0837, 0.7678], ["O", 0.2095, 0.5967, 0.7686], ["O", 0.0481, 0.9848, 0.6861], ["B", 0.428, 0.0626, 0.8597], ["N", 0.1218, 0.8256, 0.6121], ["O", 0.304, 0.1711, 0.6084], ["O", 0.6838, 0.8276, 0.9628], ["O", 0.8352, 0.8156, 0.7388], ["B", 0.7133, 0.4089, 0.943], ["O", 0.6379, 0.51, 0.6004], ["Mg", 0.6471, 0.9702, 0.9466], ["O", 0.102, 0.3456, 0.7835], ["O", 0.4939, 0.6894, 0.7183], ["O", 0.6832, 0.841, 0.6528], ["B", 0.1627, 0.5407, 0.9066], ["O", 0.2782, 0.6577, 0.6102], ["O", 0.0393, 0.5342, 0.911], ["B", 0.7852, 0.3519, 0.7597], ["B", 0.1586, 0.8122, 0.6391], ["B", 0.8155, 0.8314, 0.9615], ["B", 0.4281, 0.151, 0.6838], ["Mg", 0.7008, 0.6196, 0.8308], ["B", 0.7605, 0.4882, 0.6669], ["B", 0.1704, 0.1555, 0.619], ["O", 0.5524, 0.8152, 0.8764], ["Mg", 0.3842, 0.5865, 0.6865], ["B", 0.9366, 0.5648, 0.8271], ["O", 0.4339, 0.6959, 0.648], ["O", 0.1406, 0.2587, 0.61], ["B", 0.5472, 0.6432, 0.7381], ["Mg", 0.4078, 0.0129, 0.7292], ["O", 0.0052, 0.9645, 0.8609], ["O", 0.2223, 0.4814, 0.7109], ["O", 0.5806, 0.7652, 0.6085], ["O", 0.5833, 0.6238, 0.8638], ["O", 0.7224, 0.3408, 0.9655], ["B", 0.472, 0.1069, 0.9496], ["O", 0.4506, 0.1996, 0.8604], ["O", 0.5885, 0.3945, 0.9347], ["B", 0.9397, 0.0915, 0.954], ["O", 0.5061, 0.0157, 0.9631], ["O", 0.0717, 0.8221, 0.6586], ["O", 0.1538, 0.1575, 0.8324], ["O", 0.2733, 0.7984, 0.7224], ["Mg", 0.8054, 0.1667, 0.7181], ["O", 0.6481, 0.2719, 0.6099], ["O", 0.776, 0.8261, 0.8809], ["O", 0.0336, 0.565, 0.8135], ["O", 0.5489, 0.056, 0.8003], ["B", 0.1589, 0.3172, 0.9375], ["B", 0.4784, 0.4855, 0.8612], ["B", 0.7821, 0.9677, 0.6624], ["N", 0.417, 0.1877, 0.9617], ["B", 0.6328, 0.7347, 0.7843], ["O", 0.1623, 0.1296, 0.648], ["O", 0.3551, 0.4175, 0.8724], ["O", 0.7303, 0.032, 0.86], ["B", 0.158, 0.4703, 0.7766], ["O", 0.05, 0.1844, 0.939], ["O", 0.5351, 0.7026, 0.7639], ["O", 0.5057, 0.9286, 0.6707]]}, "definitions": "The barrier for holes is the channel's valence edge less the insulator's, and that for electrons is the insulator's conduction edge less the channel's. By our own rule, the glass's valence edge passes over one filled level for every 20 anions, which in oxides usually puts it 0.2 to 0.7 eV under the highest, and with nitrogen can put it further. Its conduction edge passes over up to as many empty levels that are spread over fewer than ten atoms.", "run_times": ["r²SCAN and HSE06 on the channel's crystal (4 atoms): 11 s on 16 vCPUs (Intel Xeon).", "melt, quench and vibrations of the glass with PET-MAD, 6 runs (140 atoms): 2,508 to 3,139 s each on 4 vCPUs (AMD EPYC).", "r²SCAN relaxation of the glass in the DFT code, 6 runs (140 atoms): 161 to 711 s each on 16 vCPUs (AMD EPYC, Intel Xeon).", "levels of the glass in the DFT code, once with HSE06 and twice with dielectric-dependent PBE0, 6 runs (140 atoms): 285 to 620 s each on 16 vCPUs (AMD EPYC, Intel Xeon).", "melt and quench of the insulator on the channel with PET-MAD, 10 runs (319 atoms): 1,240 to 3,210 s each on 16 vCPUs (AMD EPYC, Intel Xeon).", "r²SCAN relaxation of the stack in the DFT code, 10 runs (409 atoms): 488 to 840 s each on 16 vCPUs (AMD EPYC)."]}